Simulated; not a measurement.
{"formula": "Sc2BiO", "space_group": "P4/nmm", "property": "Bader charges", "method": {"name": "r²SCAN, with Bader's analysis of the density", "program": "our DFT code", "known_error": "In our tests on over 100 crystals, our DFT code's and VASP's mean charges of an element differed by 0.01 e in the median, and by about 0.3 e at most, in perchlorates, where our DFT code's match a calculation with all the electrons."}, "notes": ["Sites are numbered by element in the order of the structure's list, and are given only where an element's atoms differ by 0.05 e or more.", "A Bader charge is not an oxidation state: in a salt it's usually smaller, and in an alloy it also counts how the atoms share the space.", "Our own script averages the atoms' charges, and gives any maximum of the density on a bond between two like atoms of a non-metal or metalloid to those atoms.", "Electrons between the atoms, as in an electride, count as an atom's unless the density has a maximum there.", "The values leave out spin–orbit coupling."], "structure": {"origin_choice": 2, "cell": {"a": 4.22, "c": 8.418}, "sites": [["Sc", "2a", 0.75, 0.25, 0], ["Sc", "2c", 0.25, 0.25, 0.3259], ["Bi", "2c", 0.25, 0.25, 0.6864], ["O", "2c", 0.25, 0.25, 0.0677]], "relaxed_in": "r²SCAN", "starting_structure": "a calculated one from the Alexandria database"}, "values": {"mean_charges_e": {"Sc": 1.62, "Bi": -1.73, "O": -1.52}, "charges_of_unlike_sites_e": {"Sc1": 1.68, "Sc2": 1.57}, "mean_basin_volumes_Å3": {"Sc": 11.3, "Bi": 39.9, "O": 12.4}}, "ground_state": {"method": "r²SCAN", "program": "our DFT code", "energy_above_hull_meV_per_atom": 52, "magnetic_order": "none"}, "run_times": {"this_property": ["Our DFT code, r²SCAN single point with Bader charges (8 atoms, 576 k-points): 23 s on 4 vCPUs (Intel Xeon)."]}}